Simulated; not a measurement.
{"formula": "Rb5VO4F2", "space_group": "Amm2", "property": "refractive index and optical absorption", "method": {"name": "r²SCAN by independent particles, moved to HSE06's gap, without excitons, local fields, phonons or spin–orbit coupling", "program": "dft", "known_error": "In our tests on 54 crystals with direct gaps over 1.2 eV, it missed the refractive index measured below the gap by 3% on average, while Abbe numbers were about a quarter too high, and absorption near the edge was often only half the measured."}, "notes": ["The onsets share the error of HSE06's gap. In our tests on 35 oxides of early transition metals to which it gave over 4 eV, HSE06's gap was always wider than the measured one, mostly an edge of absorption, by 1.0 eV on average.", "The remaining notes are on the crystal's structure and ground state.", "In a chromate or an alkali metal's vanadate, the gap in r²SCAN can be too wide, as four were by 15 to 23% in our tests."], "structure": {"cell": {"a": 8.027, "b": 9.887, "c": 6.507}, "sites": [["Rb", "2a", 0, 0, 0], ["Rb", "8f", 0.2654, 0.1843, 0.4825], ["V", "2b", 0.5, 0, 0.9796], ["O", "4c", 0.3253, 0, 0.1329], ["O", "4e", 0.5, 0.1403, 0.8232], ["F", "4d", 0, 0.2248, 0.7409]], "relaxed_in": "r²SCAN", "starting_structure": "a calculated one from the Alexandria database"}, "values": {"refractive_index_at_long_wavelengths": 1.62, "electronic_permittivity": 2.63, "refractive_index_at_589_nm": 1.64, "refractive_index_at_589_nm_by_polarisation": {"along a": 1.65, "along b": 1.64, "along c": 1.64}, "birefringence_at_long_wavelengths": 0.004, "birefringence_at_589_nm": 0.004, "abbe_number": 36, "onset_of_direct_absorption_at_1_per_μm_eV": 5.45, "onset_above_band_gap_eV": 0.28, "onset_of_direct_absorption_at_10_per_μm_eV": 5.52, "direct_absorption_at_589_nm_per_μm": 0, "efficiency_of_an_ideal_solar_cell_0.5_μm_thick_by_direct_absorption_percent": 0.0}, "ground_state": {"method": "r²SCAN", "program": "dft", "energy_above_hull_meV_per_atom": 38, "magnetic_order": "none"}, "notes_on_the_results": {"notes": ["Every transition is moved up by 0.95 eV, which makes the least direct gap 5.18 eV, as in HSE06. That is also its band gap.", "The transition across r²SCAN's least direct gap, at Γ, is weak: its Kane energy 2|p|²/m is 0.02 eV, as a mean over polarisations (0.07 along a, 0.00 along b and 0.00 along c). The first transition at that point whose mean Kane energy is 1 eV or more lies 0.49 eV higher.", "The polarisations' onsets lie close together: their spread, from where one reaches 1 per μm to where all do, is 0.08 eV.", "Up to 12 eV, the mean ε₂, smoothed by 0.1 eV, has 6 peaks, of which the lowest in energy and the most prominent are 3.7 at 5.7 eV, 2.3 at 6.7 eV, 3.7 at 8.0 eV and 2.9 at 9.1 eV."]}, "run_times": {"this_property": ["HSE06 single point with band energies (12 atoms, 24 k-points, bands at 3 k-points): 10 s on 16 vCPUs (AMD EPYC).", "r²SCAN single point with independent-particle optics (12 atoms, 60 k-points, 30-point k-mesh for the optics, 103 bands, k·p interpolation between the k-points): 34 s on 4 vCPUs (AMD EPYC).", "r²SCAN single point with independent-particle optics (12 atoms, 60 k-points, 1 k-point for the optics, 31 empty bands): 30 s on 4 vCPUs (Intel Xeon).", "Together these used 6.9 vCPU-minutes."]}}